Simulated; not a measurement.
{"material": "amorphous SiO₂/largely crystalline HfO₂ with an oxide layer of 75% V and 25% Ca", "family": "dipole layers between amorphous silica and largely crystalline hafnia", "design": {"dopant": "Ca", "codopant": "V", "share": 75}, "added_cations_1e14_per_cm2": {"Ca": 1.81, "V": 5.44}, "method": "Learned potentials made this structure. NEP89 quenched the two films, and PET-MAD relaxed them, and then, with every mass set to 25 u, melted the middle of the stack at 5000 K, held it at 3200 K for 4.5 ps, cooled it to 1400 K in 9 ps and then to 100 K, and relaxed it. r²SCAN at 500 eV (PAW, Γ point, dipole correction) then relaxed it for up to 12 steps, towards 0.12 eV/Å. Atoms tagged 0 stayed where the potentials put them, and those tagged 2 moved as one body. The undoped stacks' and crystalline oxides' values were calculated beforehand in the DFT code, with the same PAW files. A threshold shift is the vacuum step of a blank, which is the same stack with a layer of HfO₂, less this stack's.", "check_against_measurements": "This method missed its check: for six elements, differences between mean shifts were 0.32 V off, where 0.25 was allowed and predicting no change gives 0.44. That supports a large change's direction, and not its size. The other quantities are unchecked. No measured shift was compared for Ca. No measured shift was compared for V.", "limits": "There is no silicon channel, gate metal or fixed charge, and the layer was put at the interface by hand. The potentials have no explicit long-range electrostatics. PET-MAD's energies favour large dipoles more than r²SCAN's do, so it probably exaggerates differences between layers. The slab's free faces can set its gap. The melt's height is fixed by an assumed volume for each oxide, which the added thickness mostly repeats.", "note": "This is one small glass. Its step scatters from glass to glass by 0.6 to 1.2 V, depending on the layer, so only the mean of many is a prediction. A state's shares are as the DFT code divides it among the atoms, and another division would give other shares.", "zero_of_the_shifts": "The blank only adds HfO₂ to HfO₂, which should shift nothing, yet its vacuum step lies 0.26 ± 0.05 V from that of the stack with no layer, for an unknown cause. So the zero of these shifts is unsure by about that much, and those from the blank were mostly more negative than the measured ones.", "threshold_shift_of_all_cells_V": {"mean": -0.392, "standard_error": 0.072, "cells": 125, "mean_from_the_stack_with_no_layer": -0.116}, "r2SCAN": {"vacuum_step_hafnia_less_silica_eV": 0.539, "slab_gap_eV": 1.244, "highest_filled_state_shares": {"O": 0.95, "Si": 0.0, "Hf": 0.05, "V": 0.0, "Ca": 0.0}, "lowest_empty_state_shares": {"O": 0.27, "Si": 0.02, "Hf": 0.0, "V": 0.7, "Ca": 0.0}, "threshold_shift_V": -2.214, "largest_force_left_eV_per_angstrom": 0.156, "dopants": {"Ca": {"effective_coordination_number": 5.09, "oxygen_bond_angstrom": 2.351, "share_of_its_oxygens_on_Si": 0.55, "share_of_its_oxygens_on_Hf": 0.36}, "V": {"effective_coordination_number": 3.78, "oxygen_bond_angstrom": 1.717, "share_of_its_oxygens_on_Si": 0.2, "share_of_its_oxygens_on_Hf": 0.64}}, "Si_O_Si_bridges": 43, "oxygens_on_one_Si": 10, "O_O_bonds": 0}, "structure_from_the_learned_potentials": {"cell_angstrom": [10.5, 10.5, 30.0], "elements": "O O O Si O O O Si Si Si O O O O Si O O O O O O O O O O Si Si O O O Si Si O Si O O Si O O O Si Si Si O Si O O Si O O O O O O O O Si O Si O O Si Si O Si O Si Si O Si O O O Hf O O Hf O O Hf O O O Hf O O Hf Hf Hf O O Hf Hf O O O Hf Hf O O O O O O O Hf O Hf Hf Hf O O O O O O O Hf O O Hf O O Hf O Hf O O O Hf Hf O Hf O O O O O O O O Hf Hf O O O O V O O V V O O O O O O V O O O V O O Ca V Ca O", "tags": "1001110110101101100000101001101011100010000010100111001000101100001101112212211111121222211122112122221221111212122211112211211111112121122221211111111111111111111111111", "positions_angstrom": [[8.599, 10.228, 12.048], [8.244, 7.063, 5.286], [1.873, 1.411, 7.105], [2.399, 2.97, 11.341], [2.149, 3.561, 12.815], [2.386, 6.768, 10.369], [1.326, 9.439, 7.375], [7.566, 6.281, 11.101], [10.113, 2.774, 9.733], [7.905, 9.722, 8.582], [9.276, 1.822, 10.735], [9.821, 8.393, 6.564], [7.573, 7.89, 11.267], [2.261, 1.196, 19.598], [4.308, 3.884, 6.495], [0.336, 8.006, 11.447], [5.843, 2.85, 10.121], [9.495, 9.501, 8.911], [7.973, 9.884, 5.371], [5.726, 4.216, 5.771], [7.394, 2.097, 5.639], [3.8, 10.243, 7.6], [3.046, 1.444, 11.629], [7.485, 3.846, 7.688], [7.423, 5.841, 9.539], [7.238, 3.66, 6.075], [0.405, 1.994, 6.855], [1.081, 2.895, 10.412], [3.704, 5.695, 13.023], [1.698, 5.361, 7.841], [6.002, 9.032, 14.095], [2.68, 9.256, 8.222], [3.457, 3.899, 10.553], [1.867, 8.231, 10.957], [10.267, 9.419, 15.174], [7.784, 0.582, 7.701], [1.443, 4.853, 6.311], [3.001, 4.612, 5.8], [6.568, 3.881, 16.876], [8.394, 4.509, 5.296], [8.338, 4.94, 8.546], [3.43, 1.327, 7.495], [1.965, 6.646, 8.781], [0.536, 7.417, 8.838], [7.329, 9.42, 11.547], [4.382, 4.26, 8.099], [9.41, 4.194, 9.507], [0.031, 8.687, 7.967], [7.431, 8.528, 7.543], [2.256, 9.417, 9.817], [2.619, 8.97, 12.228], [5.99, 9.801, 12.469], [0.649, 3.451, 6.218], [0.347, 5.81, 5.508], [7.004, 9.959, 9.963], [4.195, 2.248, 6.408], [9.213, 5.822, 5.823], [9.158, 5.789, 7.45], [5.281, 6.039, 13.225], [9.852, 1.128, 5.975], [7.286, 8.702, 20.287], [10.219, 6.753, 12.338], [8.248, 0.815, 6.147], [3.086, 7.684, 8.162], [8.273, 8.459, 6.128], [10.147, 2.132, 8.25], [2.245, 5.086, 13.391], [4.522, 3.359, 9.439], [3.798, 1.894, 8.967], [9.467, 1.07, 12.153], [1.038, 5.863, 12.661], [6.22, 5.834, 11.898], [9.228, 1.039, 22.438], [5.304, 9.875, 23.139], [5.442, 1.196, 18.319], [4.03, 2.733, 24.336], [5.504, 6.196, 22.826], [2.06, 9.666, 16.802], [6.635, 5.194, 19.464], [3.609, 4.925, 20.321], [5.021, 2.581, 20.591], [10.026, 10.16, 20.299], [1.866, 9.114, 20.805], [2.924, 7.758, 24.083], [9.508, 7.232, 13.65], [1.136, 4.409, 22.643], [5.398, 2.663, 22.796], [7.858, 0.996, 23.974], [0.466, 6.405, 22.626], [1.97, 5.08, 14.996], [7.82, 3.081, 19.897], [6.785, 0.096, 17.131], [2.684, 4.412, 23.945], [3.485, 9.713, 24.531], [8.965, 3.871, 22.178], [9.554, 7.956, 22.065], [0.065, 2.607, 22.903], [4.281, 0.752, 19.998], [6.103, 8.144, 23.628], [6.952, 5.983, 24.323], [3.89, 4.316, 22.3], [6.418, 4.381, 22.419], [9.708, 4.293, 15.45], [8.818, 9.517, 23.936], [1.229, 8.354, 23.173], [1.016, 6.245, 19.306], [5.623, 7.861, 18.53], [8.819, 7.904, 15.366], [8.249, 5.03, 20.659], [8.079, 7.618, 23.497], [7.578, 8.926, 14.218], [9.226, 2.666, 24.456], [0.079, 6.879, 16.017], [1.553, 2.742, 24.508], [1.654, 6.167, 24.387], [1.208, 0.75, 22.968], [4.924, 9.652, 20.975], [8.856, 8.915, 18.976], [9.047, 2.006, 13.381], [7.375, 6.576, 21.758], [10.315, 9.846, 22.374], [3.957, 7.786, 22.424], [1.814, 4.222, 19.736], [6.009, 3.344, 18.785], [6.241, 0.053, 24.714], [9.164, 1.611, 20.004], [3.501, 9.544, 18.869], [10.316, 10.358, 17.716], [7.932, 0.34, 18.814], [3.555, 8.103, 20.429], [9.237, 2.366, 15.293], [0.27, 8.048, 18.778], [7.99, 4.309, 23.821], [4.946, 6.157, 16.462], [6.521, 0.934, 22.409], [10.12, 5.753, 20.674], [8.247, 6.889, 19.021], [6.751, 2.748, 24.304], [9.382, 6.042, 23.833], [3.907, 0.936, 22.46], [4.109, 6.024, 24.345], [1.459, 9.82, 19.013], [2.783, 1.132, 24.107], [2.102, 2.698, 17.535], [0.52, 0.559, 12.343], [0.263, 2.376, 20.872], [5.305, 7.591, 13.76], [2.185, 0.162, 12.634], [5.919, 4.974, 14.271], [0.442, 1.519, 15.605], [6.604, 7.216, 19.7], [6.265, 5.338, 15.982], [2.148, 6.422, 21.108], [8.03, 8.955, 17.071], [4.982, 6.484, 20.708], [4.3, 4.231, 18.665], [0.681, 5.041, 17.658], [9.068, 5.868, 11.567], [0.504, 5.291, 16.011], [7.746, 1.38, 16.086], [5.46, 9.674, 15.49], [2.576, 0.345, 14.144], [1.355, 2.683, 18.928], [2.925, 6.851, 18.83], [10.188, 2.378, 18.426], [5.16, 0.881, 10.673], [0.624, 10.377, 16.219], [3.907, 8.115, 17.024], [7.62, 6.381, 15.94]]}, "structure_after_r2SCAN": {"cell_angstrom": [10.5, 10.5, 30.0], "elements": "O O O Si O O O Si Si Si O O O O Si O O O O O O O O O O Si Si O O O Si Si O Si O O Si O O O Si Si Si O Si O O Si O O O O O O O O Si O Si O O Si Si O Si O Si Si O Si O O O Hf O O Hf O O Hf O O O Hf O O Hf Hf Hf O O Hf Hf O O O Hf Hf O O O O O O O Hf O Hf Hf Hf O O O O O O O Hf O O Hf O O Hf O Hf O O O Hf Hf O Hf O O O O O O O O Hf Hf O O O O V O O V V O O O O O O V O O O V O O Ca V Ca O", "tags": "1001110110101101100000101001101011100010000010100111001000101100001101112212211111121222211122112122221221111212122211112211211111112121122221211111111111111111111111111", "positions_angstrom": [[8.612, 10.34, 12.056], [8.244, 7.063, 5.286], [1.873, 1.411, 7.105], [2.438, 2.902, 11.308], [2.248, 3.429, 12.818], [2.419, 6.764, 10.344], [1.326, 9.439, 7.375], [7.524, 6.35, 11.015], [10.136, 2.793, 9.738], [7.905, 9.722, 8.582], [9.301, 1.94, 10.82], [9.821, 8.393, 6.564], [7.715, 7.951, 11.034], [2.551, 1.264, 19.161], [4.308, 3.884, 6.495], [0.334, 7.893, 11.45], [5.882, 2.882, 10.074], [9.495, 9.501, 8.911], [7.973, 9.884, 5.371], [5.726, 4.216, 5.771], [7.394, 2.097, 5.639], [3.8, 10.243, 7.6], [3.093, 1.375, 11.535], [7.485, 3.846, 7.688], [7.403, 5.856, 9.473], [7.238, 3.66, 6.075], [0.405, 1.994, 6.855], [1.135, 2.868, 10.354], [3.627, 5.702, 12.823], [1.698, 5.361, 7.841], [6.095, 8.897, 13.912], [2.68, 9.256, 8.222], [3.483, 3.874, 10.552], [1.849, 8.195, 10.945], [10.388, 9.355, 14.817], [7.784, 0.582, 7.701], [1.443, 4.853, 6.311], [3.001, 4.612, 5.8], [6.887, 3.785, 16.524], [8.394, 4.509, 5.296], [8.338, 4.94, 8.546], [3.43, 1.327, 7.495], [1.965, 6.646, 8.781], [0.536, 7.417, 8.838], [7.423, 9.416, 11.559], [4.382, 4.26, 8.099], [9.445, 4.222, 9.488], [0.031, 8.687, 7.967], [7.431, 8.528, 7.543], [2.221, 9.402, 9.813], [2.611, 8.914, 12.21], [6.005, 9.756, 12.382], [0.649, 3.451, 6.218], [0.347, 5.81, 5.508], [7.047, 10.019, 9.964], [4.195, 2.248, 6.408], [9.213, 5.822, 5.823], [9.158, 5.789, 7.45], [5.187, 6.048, 13.065], [9.852, 1.128, 5.975], [7.602, 8.658, 19.989], [10.266, 6.55, 12.251], [8.248, 0.815, 6.147], [3.086, 7.684, 8.162], [8.273, 8.459, 6.128], [10.147, 2.132, 8.25], [2.205, 5.021, 13.194], [4.533, 3.351, 9.43], [3.798, 1.894, 8.967], [9.521, 1.154, 12.226], [1.009, 5.512, 12.22], [6.101, 6.038, 11.71], [9.604, 1.082, 22.087], [5.681, 9.919, 22.788], [5.722, 1.185, 18.111], [4.407, 2.776, 23.985], [5.88, 6.239, 22.475], [2.288, 9.537, 16.452], [6.909, 5.179, 19.133], [4.026, 4.942, 19.925], [5.355, 2.612, 20.284], [10.395, 10.199, 19.961], [2.274, 9.304, 20.518], [3.3, 7.802, 23.732], [9.936, 6.854, 13.753], [1.512, 4.452, 22.292], [5.774, 2.706, 22.445], [8.234, 1.039, 23.623], [0.843, 6.448, 22.275], [1.859, 5.298, 14.745], [8.154, 3.083, 19.545], [6.981, -0.06, 17.056], [3.06, 4.455, 23.594], [3.861, 9.756, 24.18], [9.327, 3.896, 21.823], [9.92, 8.014, 21.676], [0.442, 2.65, 22.552], [4.521, 0.798, 19.764], [6.48, 8.187, 23.277], [7.329, 6.027, 23.972], [4.266, 4.359, 21.949], [6.795, 4.425, 22.068], [9.73, 4.301, 15.438], [9.194, 9.56, 23.585], [1.606, 8.397, 22.822], [1.375, 6.212, 19.02], [6.041, 7.954, 18.096], [8.927, 7.865, 15.158], [8.571, 5.056, 20.306], [8.455, 7.661, 23.146], [7.652, 8.535, 13.707], [9.603, 2.709, 24.105], [-0.05, 6.929, 16.244], [1.929, 2.785, 24.157], [2.031, 6.21, 24.036], [1.584, 0.793, 22.617], [5.267, 9.684, 20.612], [9.237, 8.853, 18.741], [9.192, 2.027, 13.515], [7.756, 6.584, 21.419], [10.692, 9.889, 22.024], [4.334, 7.829, 22.074], [2.217, 4.22, 19.41], [6.348, 3.279, 18.471], [6.618, 0.096, 24.363], [9.494, 1.622, 19.665], [3.805, 9.531, 18.514], [10.56, 10.242, 17.387], [8.239, 0.254, 18.611], [3.87, 8.148, 20.114], [9.447, 2.311, 15.474], [0.682, 8.055, 18.622], [8.366, 4.353, 23.47], [5.092, 5.968, 16.296], [6.897, 0.978, 22.058], [10.469, 5.753, 20.347], [8.587, 6.832, 18.736], [7.128, 2.792, 23.953], [9.759, 6.085, 23.482], [4.284, 0.98, 22.109], [4.485, 6.067, 23.994], [1.78, 9.863, 18.687], [3.16, 1.175, 23.756], [2.397, 2.756, 17.139], [0.574, 0.578, 12.284], [0.595, 2.433, 20.445], [5.168, 7.566, 13.697], [2.221, 0.126, 12.556], [5.884, 4.918, 13.986], [0.678, 1.42, 15.392], [6.912, 7.227, 19.332], [6.391, 5.224, 15.682], [2.484, 6.491, 20.782], [8.339, 8.88, 16.844], [5.361, 6.574, 20.332], [4.625, 4.128, 18.296], [0.958, 4.935, 17.408], [8.943, 5.842, 11.597], [0.468, 5.392, 15.876], [7.925, 1.218, 15.994], [5.782, 9.564, 15.34], [2.678, 0.329, 14.043], [1.628, 2.754, 18.519], [3.318, 6.777, 18.541], [10.424, 2.345, 17.957], [5.293, 0.917, 10.718], [0.842, 10.246, 15.877], [4.174, 8.033, 16.729], [7.645, 6.372, 15.598]]}, "run_times": ["melt and quench of 2 cells with the learned potential PET-MAD, 64 runs (169 atoms): 3,159 to 12,857 s each on 4 vCPUs (AMD EPYC, Intel Xeon).", "r²SCAN relaxation, 128 runs (169 atoms): 112 to 1,063 s each on 16 vCPUs (AMD EPYC, Intel Xeon).", "HSE06 single point, 4 runs (169 atoms): 953 to 1,256 s each on 16 vCPUs (AMD EPYC, Intel Xeon)."]}